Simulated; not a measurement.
{"formula": "AlZrSbO6", "space_group": "P4_2nm", "property": "band gap", "method": {"name": "HSE06, without phonons or spin–orbit coupling, but for the values that name the coupling", "program": "dft", "known_error": "In our tests on crystals other than halides to which it gave 4 to 6 eV, HSE06 missed 14 measured band gaps by 0.4 eV on average, nearly always too narrow, and 28 edges of absorption by as much, either way."}, "notes": ["The change that spin–orbit coupling makes to the gap is from HSE06 made self-consistent with it."], "structure": {"cell": {"a": 4.658, "c": 9.209}, "sites": [["Al", "2a", 0, 0, 0], ["Zr", "2a", 0, 0, 0.3315], ["Sb", "2a", 0, 0, 0.6663], ["O", "4c", 0.1839, 0.1839, 0.8373], ["O", "4c", 0.1973, 0.1973, 0.1557], ["O", "4c", 0.2049, 0.2049, 0.5073]], "relaxed_in": "r²SCAN", "starting_structure": "a calculated one from the Alexandria database"}, "values": {"band_gap_eV": 4.41, "gap_type": "direct", "valence_top_at": "Γ", "conduction_bottom_at": "Γ", "least_direct_gap_eV": 4.41, "band_gap_with_spin_orbit_eV": 4.41, "least_direct_gap_with_spin_orbit_eV": 4.41}, "ground_state": {"method": "r²SCAN", "program": "dft", "energy_above_hull_meV_per_atom": 60, "band_gap_eV": 3.26, "band_gap_with_spin_orbit_eV": 3.26, "magnetic_order": "none"}, "run_times": {"this_property": ["HSE06 single point with band energies (18 atoms, 32 k-points, bands at 1 k-point): 9 s on 16 vCPUs (AMD EPYC).", "HSE06 single point (18 atoms, 18 k-points): 5 s on 16 vCPUs (AMD EPYC).", "HSE06+SOC single point (18 atoms, 18 k-points): 22 s on 16 vCPUs (AMD EPYC).", "Together these used 9.6 vCPU-minutes."]}}